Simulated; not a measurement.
{"formula": "Zr2TiSnO8", "space_group": "P2", "property": "Seebeck coefficient against doping and temperature", "of": {"carriers": "holes"}, "method": {"name": "Boltzmann equation at a constant relaxation time, on r²SCAN's bands with spin–orbit coupling", "program": "The DFT code and BoltzTraP2 26.3.1", "known_error": "In our only tests with gaps over 1 eV in r²SCAN, on three oxides and TiCoSb, whose gaps reach 2.2 eV, it fell short of all 14 measured coefficients, typically by a third."}, "notes": ["BoltzTraP2 interpolated the bands from 333 k-points that symmetry leaves distinct, and misses further points near the edges by about 1 meV.", "Each mass is that of one parabolic band with as many holes and the same conductivity or Seebeck coefficient.", "The values without an axis are for grains of all orientations side by side. In so low a symmetry the axes are the conductivity's principal ones, which are found anew at each doping and temperature.", "While one sign of carrier conducts, the coefficient depends on how the relaxation time changes with energy, and not on its length. The second set of values has scattering in proportion to the density of states, which in doped crystals missed measurements by more, nearly always falling short, and sometimes had the wrong sign.", "Doping only moves the Fermi level in the static crystal's bands, which is crude at 10²¹ per cm³. Phonon drag and polarons are left out, and whether the crystal can be so doped or so heated isn't calculated.", "The remaining notes are on the crystal's structure and ground state.", "In a wide-gap oxide of Ti, V, Nb, Ta, Mo or W, the gap in r²SCAN is typically 0 to 15% below the measured edge of absorption, by our tests."], "caution": "Some of these results are doubtful; see the notes after them.", "structure": {"cell": {"a": 4.824, "b": 5.693, "c": 5.15, "beta": 90.73}, "sites": [["Zr", "1a", 0, 0, 0], ["Zr", "1d", 0.5, 0.1359, 0.5], ["Ti", "1b", 0, 0.6456, 0.5], ["Sn", "1c", 0.5, 0.5064, 0], ["O", "2e", 0.2189, 0.9277, 0.6696], ["O", "2e", 0.2297, 0.7189, 0.1882], ["O", "2e", 0.2558, 0.4471, 0.6658], ["O", "2e", 0.2825, 0.2262, 0.1675]], "relaxed_in": "r²SCAN", "starting_structure": "a calculated one from the Materials Project"}, "values": {"net_doping_per_cm3": [1e+18, 1e+19, 1e+20, 1e+21], "seebeck_coefficient_microvolt_per_K": {"300 K": [724, 526, 332, 156], "600 K": [820, 622, 424, 231], "900 K": [868, 670, 472, 276]}, "seebeck_coefficient_with_scattering_by_density_of_states_microvolt_per_K": {"300 K": [595, 398, 210, 80], "600 K": [734, 536, 340, 160], "900 K": [806, 608, 410, 221]}, "seebeck_coefficient_by_axis_microvolt_per_K": {"best conducting": {"300 K": [714, 516, 323, 152], "600 K": [810, 612, 414, 221], "900 K": [857, 658, 460, 264]}, "second": {"300 K": [746, 548, 352, 166], "600 K": [830, 632, 434, 239], "900 K": [875, 677, 479, 283]}, "third": {"300 K": [711, 513, 320, 149], "600 K": [823, 624, 427, 237], "900 K": [876, 678, 480, 284]}}, "conductivity_over_relaxation_time_1e18_per_ohm_m_s": {"300 K": [0.0087, 0.087, 0.85, 7.3], "600 K": [0.0058, 0.058, 0.58, 5.4], "900 K": [0.0045, 0.045, 0.45, 4.3]}, "conductivity_over_relaxation_time_by_axis_1e18_per_ohm_m_s": {"best conducting": {"300 K": [0.012, 0.12, 1.1, 9.6], "600 K": [0.0074, 0.074, 0.73, 6.7], "900 K": [0.0054, 0.054, 0.54, 5.1]}, "second": {"300 K": [0.0085, 0.085, 0.85, 8.0], "600 K": [0.0064, 0.064, 0.64, 6.1], "900 K": [0.0051, 0.051, 0.51, 4.9]}, "third": {"300 K": [0.0057, 0.057, 0.55, 4.4], "600 K": [0.0036, 0.036, 0.36, 3.3], "900 K": [0.0029, 0.029, 0.29, 2.7]}}, "fermi_level_below_the_valence_band_top_eV": {"300 K": [-0.14, -0.08, -0.02, 0.05], "600 K": [-0.36, -0.25, -0.13, 0.0], "900 K": [-0.61, -0.43, -0.25, -0.07]}, "conductivity_mass_in_electron_masses": {"300 K": [3.2, 3.3, 3.3, 3.8], "600 K": [4.8, 4.8, 4.9, 5.2], "900 K": [6.3, 6.3, 6.3, 6.6]}, "seebeck_mass_in_electron_masses": {"300 K": [5.9, 6.0, 6.1, 6.5], "600 K": [6.3, 6.3, 6.3, 6.3], "900 K": [6.1, 6.1, 6.1, 6.0]}, "highest_power_factor_over_relaxation_time_1e10_W_per_m_K2_s": {"300 K": 18, "600 K": 29, "900 K": 32}, "doping_at_that_power_factor_per_cm3": {"300 K": 9e+20, "600 K": 1e+21, "900 K": 1e+21}, "seebeck_coefficient_at_that_power_factor_microvolt_per_K": {"300 K": 162, "600 K": 231, "900 K": 276}, "gap_of_these_bands_eV": 3.42}, "ground_state": {"method": "r²SCAN", "program": "dft", "energy_above_hull_meV_per_atom": 52, "magnetic_order": "none"}, "notes_on_the_results": {"notes": ["The bands have a gap of 3.42 eV, against a gap of 3.43 eV without spin–orbit coupling.", "Within 0.3 eV of their top, the valence bands have maxima at Γ (one valley), at the zone-boundary point k = (0.5, 0, 0) (one valley, 0.03 eV lower), at a point near k = (0.19, 0, −0.33) (2 valleys, 0.04 eV lower), at a point near k = (0.29, 0, −0.13) (2 valleys, 0.15 eV lower) and further off at other points. Here k is in the reciprocal axes of the conventional cell. Valleys with a barrier of under 15 meV between them count as one.", "The highest power factor is sought among the dopings of 10¹⁷ to 10²¹ per cm³ that give the coefficient the carriers' own sign, and leave the Fermi level within 0.5 eV of the gap. At 600 and 900 K it is still rising at one of those limits."]}, "run_times": {"this_property": ["r²SCAN+SOC single point with band energies, 2 runs (12 atoms, 72 k-points): 16 s (bands at 86 k-points) and 87 s (bands at 283 k-points) on 16 vCPUs.", "BoltzTraP2, band interpolation and Boltzmann transport (12 atoms, 24 bands, 333 irreducible k-points): 13 s on 4 vCPUs (AMD EPYC).", "BoltzTraP2, band interpolation and search for valleys (12 atoms, 24 bands, 333 irreducible k-points): 3 s on 4 vCPUs (AMD EPYC).", "Together these used 29 vCPU-minutes."]}}